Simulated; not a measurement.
{"formula": "Sr2Cu3GaAl4", "space_group": "P-4m2", "property": "Bader charges", "method": {"name": "r²SCAN, with Bader's analysis of the density", "program": "our DFT code", "known_error": "In our tests on over 100 crystals, our DFT code's and VASP's mean charges of an element differed by 0.01 e in the median, and by about 0.3 e at most, in perchlorates, where our DFT code's match a calculation with all the electrons."}, "notes": ["Sites are numbered by element in the order of the structure's list, and are given only where an element's atoms differ by 0.05 e or more.", "A Bader charge is not an oxidation state: in a salt it's usually smaller, and in an alloy it also counts how the atoms share the space.", "Our own script averages the atoms' charges, and gives any maximum of the density on a bond between two like atoms of a non-metal or metalloid to those atoms.", "Electrons between the atoms, as in an electride, count as an atom's unless the density has a maximum there."], "structure": {"cell": {"a": 4.291, "c": 10.601}, "sites": [["Sr", "2g", 0, 0.5, 0.2509], ["Cu", "1a", 0, 0, 0], ["Cu", "2g", 0, 0.5, 0.6256], ["Ga", "1b", 0.5, 0.5, 0], ["Al", "1c", 0.5, 0.5, 0.5], ["Al", "1d", 0, 0, 0.5], ["Al", "2g", 0, 0.5, 0.8651]], "relaxed_in": "r²SCAN", "starting_structure": "a calculated one from the Alexandria database"}, "values": {"mean_charges_e": {"Sr": 1.33, "Cu": -1.58, "Ga": -1.27, "Al": 0.84}, "charges_of_unlike_sites_e": {"Cu1": -0.98, "Cu2": -1.89, "Al1": 0.93, "Al2": 0.93, "Al3": 0.75}, "mean_basin_volumes_Å3": {"Sr": 18.5, "Cu": 24.8, "Ga": 25.7, "Al": 14.5}}, "ground_state": {"method": "r²SCAN", "program": "our DFT code", "energy_above_hull_meV_per_atom": 98, "magnetic_order": "none"}, "run_times": {"this_property": ["Our DFT code, r²SCAN single point with Bader charges (10 atoms, 432 k-points): 24 s on 4 vCPUs (AMD EPYC)."]}}